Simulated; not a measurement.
{"formula": "TmYO2(OH)2", "space_group": "Pm", "property": "refractive index and optical absorption", "method": {"name": "r²SCAN by independent particles, moved to HSE06's gap, without excitons, local fields, phonons or spin–orbit coupling", "program": "our DFT code", "known_error": "We have no test with 4f electrons held in the core, and in our tests on 54 other crystals with direct gaps over 1.2 eV, it missed the refractive index measured below the gap by 3% on average."}, "notes": ["The 4f electrons of Tm are held in the core, so every transition from or to them is missing, and the real crystal can absorb light below these onsets.", "The remaining notes are on the crystal's structure and ground state.", "Tm is calculated as trivalent, with its 4f electrons held in the core, so their moment and levels are left out. Its PAW file is pslibrary's, regenerated with an added f projector that was set by agreement with VASP.", "Tm's empty 4f level may really lie below the conduction band, and narrow the gap.", "The gap in r²SCAN is usually too narrow, unless a real 4f level lies inside it."], "structure": {"cell": {"a": 4.269, "b": 3.594, "c": 5.903, "beta": 109.06}, "sites": [["Tm", "1a", 0, 0, 0], ["Y", "1b", 0.3354, 0.5, 0.6223], ["O", "1a", 0.4136, 0, 0.3684], ["O", "1a", 0.4367, 0, 0.868], ["O", "1b", 0.9036, 0.5, 0.7645], ["O", "1b", 0.9143, 0.5, 0.2446], ["H", "1a", 0.6428, 0, 0.3779], ["H", "1b", 0.6802, 0.5, 0.2196]], "relaxed_in": "r²SCAN", "starting_structure": "a calculated one from the Open Quantum Materials Database"}, "values": {"refractive_index_at_long_wavelengths": 1.83, "electronic_permittivity": 3.33, "refractive_index_at_589_nm": 1.85, "refractive_index_at_589_nm_by_polarisation": {"perpendicular to the ab plane": 1.82, "along b": 1.86, "along a": 1.86}, "birefringence_at_long_wavelengths": 0.048, "birefringence_at_589_nm": 0.049, "abbe_number": 53, "onset_of_direct_absorption_at_1_per_μm_eV": 6.28, "onset_above_band_gap_eV": 0.52, "onset_of_direct_absorption_at_10_per_μm_eV": 6.67, "direct_absorption_at_589_nm_per_μm": 0, "efficiency_of_an_ideal_solar_cell_0.5_μm_thick_by_direct_absorption_percent": 0.0}, "ground_state": {"method": "r²SCAN", "program": "our DFT code", "energy_above_hull_meV_per_atom": 2, "magnetic_order_without_4f_moments": "none"}, "notes_on_the_results": {"notes": ["Every transition is moved up by 1.01 eV, which makes the least direct gap 5.81 eV, as in HSE06. The band gap in HSE06 is 5.76 eV, and without phonons nothing is absorbed between the two.", "The transition across r²SCAN's least direct gap, at Γ, is weak: its Kane energy 2|p|²/m is 0.66 eV, as a mean over polarisations. The first transition at that point whose mean Kane energy is 1 eV or more lies 0.47 eV higher.", "Direct absorption that is under 1 per μm, but can still matter in a thick piece, begins at the least direct gap of 5.81 eV.", "Some polarisation reaches 1 per μm at 5.87 eV, and at 6.53 eV all of them do, a spread of 0.66 eV. The first polarisation lies along a and the last nearly perpendicular to the ab plane, 85° apart.", "Up to 13 eV, the mean ε₂, smoothed by 0.1 eV, has peaks of 4.6 at 9.7 eV and 5.4 at 11.9 eV.", "The onsets share the error of HSE06's gap. In our tests on crystals other than halides to which it gave 4 to 6 eV, HSE06 missed 14 measured band gaps by 0.4 eV on average, nearly always too narrow, and 28 edges of absorption by as much, either way."]}, "run_times": {"this_property": ["Our DFT code, HSE06 single point with band energies (8 atoms, 80 k-points, bands at 2 k-points): 28 s on 16 vCPUs (Intel Xeon).", "Our DFT code, r²SCAN single point with independent-particle optics (8 atoms, 200 k-points, 100-point k-mesh for the optics, 55 bands, k·p interpolation between the k-points): 39 s on 4 vCPUs (Intel Xeon).", "Our DFT code, r²SCAN single point with independent-particle optics (8 atoms, 200 k-points, 1 k-point for the optics, 25 empty bands): 27 s on 4 vCPUs (Intel Xeon).", "Together these used 12 vCPU-minutes."]}}